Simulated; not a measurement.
{"formula": "Sr2NiWO6", "space_group": "I4/m", "property": "electronic permittivity and Born charges", "method": {"name": "HSE06 perturbation theory, with the ions held, on the structure from r²SCAN+U (U = 2.4 eV on Ni and 3 eV on W), in its magnetic order and averaged over that order's domains", "program": "dft", "known_error": "In our tests of HSE06 on 15 magnetic insulators, beside four in which it gave no value or didn't finish, the electronic permittivity was typically 6% from the measured one, and no crystal's mean error was much over 10%, except in two compounds of Eu, whose values were 20 and 51% too high."}, "notes": ["The indices and the reflectance, at normal incidence, hold well below the gap and above the vibrations, and the polarisability is by Clausius and Mossotti's relation. A single permittivity is a mean over directions, and the single index and the reflectance follow from the mean electronic permittivity. The principal indices are listed lowest first, and the birefringence is their spread.", "Tensors have x along a and y in the plane of a and b, and a Born tensor is that of the atom at its site's listed position, with a row for each direction of the field. An element's sites are numbered in the structure's order.", "The structure's stability wasn't tested in HSE06.", "The values leave out spin–orbit coupling.", "The remaining notes are on the crystal's structure and ground state.", "In our tests on oxides of divalent Mn or Ni, the gap in r²SCAN with a U was mostly too narrow, by up to 1.8 eV.", "r²SCAN+U can choose the wrong magnetic order, or give one to a crystal that really has none."], "caution": "Some of these results are doubtful; see the notes after them.", "values": {"electronic_permittivity": 4.35, "refractive_index": 2.09, "principal_refractive_indices": [2.084, 2.084, 2.088], "birefringence": 0.004, "reflectance_below_the_gap": 0.124, "electronic_polarisability_Å3_per_formula_unit": 15.5, "electronic_permittivity_tensor": [[4.34, 0, 0], [0, 4.34, 0], [0, 0, 4.36]], "born_charges_e": [{"site": "Sr", "mean": 2.58, "tensor": [[2.53, -0.07, 0], [0.07, 2.53, 0], [0, 0, 2.67]]}, {"site": "Ni", "mean": 2.57, "tensor": [[2.58, 0.12, 0], [-0.12, 2.58, 0], [0, 0, 2.56]]}, {"site": "W", "mean": 7.4, "tensor": [[7.43, -0.1, 0], [0.1, 7.43, 0], [0, 0, 7.35]]}, {"site": "O1", "mean": -2.51, "tensor": [[-1.68, -0.03, 0], [0.03, -1.68, 0], [0, 0, -4.16]]}, {"site": "O2", "mean": -2.53, "tensor": [[-3.3, -1.16, 0], [-1.25, -2.56, 0], [0, 0, -1.73]]}]}, "structure": {"cell": {"a": 5.555, "c": 7.968}, "sites": [["Sr", "4d", 0, 0.5, 0.25], ["Ni", "2a", 0, 0, 0], ["W", "2b", 0, 0, 0.5], ["O", "4e", 0, 0, 0.2591], ["O", "8h", 0.222, 0.2962, 0]], "relaxed_in": "r²SCAN+U (U = 2.4 eV on Ni and 3 eV on W)", "starting_structure": "a measured one from the Crystallography Open Database"}, "ground_state": {"method": "r²SCAN+U", "program": "dft", "energy_above_hull_meV_per_atom": 0, "magnetic_order": "antiferromagnetic"}, "notes_on_the_results": {"notes": ["The field's k-mesh was a little too coarse. So HSE06's response is corrected by half of the change that PBEsol+U shows from that mesh to a converged one, since HSE06's electronic permittivity changed by about that share in our tests. Uncorrected, the mean electronic permittivity is 4.29."]}, "run_times": {"this_property": ["HSE06 single point (20 atoms, 12 k-points, spin-polarised): 69 s on 16 vCPUs (AMD EPYC).", "HSE06 DFPT permittivity and Born charges with their ground state (20 atoms, 12 k-points, spin-polarised): 9.5 min on 16 vCPUs (AMD EPYC).", "PBEsol+U single point (20 atoms, 32 k-points, spin-polarised): 19 s on 4 vCPUs (AMD EPYC).", "PBEsol+U single point (20 atoms, 168 k-points, spin-polarised): 37 s on 16 vCPUs (AMD EPYC).", "PBEsol+U single point with band energies, 3 runs (20 atoms, 168 k-points, spin-polarised): from 33 s (bands at 67 k-points) to 38 s (bands at 15 k-points) on 16 vCPUs (AMD EPYC), summing to 1.8 min.", "PBEsol+U DFPT permittivity and Born charges with their ground state, 2 runs (20 atoms, spin-polarised): 45 s (12 k-points) and 3.1 min (32 k-points, 144-point k-mesh for the field's response in a reduced basis) on 16 vCPUs (AMD EPYC).", "Together these used 4.5 vCPU-hours."]}}